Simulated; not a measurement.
{"material": "Pd₅B₂ on ZnO(10-10)", "family": "contacts to zinc oxide and gallium oxide", "design": {"semiconductor": "ZnO", "face": "(10-10)", "contact": "Pd5B2"}, "name": "Pd₅B₂ on ZnO(10-10)", "semiconductor": "ZnO", "semiconductor_face": "(10-10)", "contact": "Pd5B2", "contact_structure": "relaxed from COD 1525620", "contact_space_group": "C2/c", "spin": "none, so any magnetic order is left out", "terminating_element": null, "segregated_element": null, "method": "Periodic cells of alternating semiconductor and contact, each with two interfaces and its own orientation of the contact, which takes the strain. The learned potential PET-MAD chose each cell's endings and arrangement. Our DFT code then relaxed all but the semiconductor's middle in r²SCAN (PAW, 480 eV). A barrier joins r²SCAN's Fermi level to the bulk's HSE06 band edges through the electrostatic potential in that middle, with spin–orbit coupling in the valence edge. It and the interface energy are means of the cell's two interfaces. The interface energy is against the bulk semiconductor and the strained contact, whose strain energy is the learned potential's, at the chemical potentials given, which are in the middle of any range that is left free, and against the pure element for any added atoms. That with no reservoir has each cell at the potentials that favour it least, of those that the two crystals allow. A relaxation has settled once its forces are under 0.12 eV/Å and the next step promises under 0.03 eV, or once they are under 0.35 eV/Å and two steps have gained under 0.03 eV.", "check_against_measurements": {"summary": "This method failed its comparison with measurements on such contacts. Against published electron barriers of 28 contacts on ZnO and β-Ga₂O₃, it was 0.57 eV off (root mean square), and 0.28 eV too low on average. The difference between two contacts was 0.75 eV off, which is worse than the 0.25 eV of predicting none, as it makes barriers vary with the metal far more than measured ones do. Compounds and interface energies are unchecked. That comparison came before the search was made to favour stoichiometric faces, and a rerun of most of its cases was still worse than predicting none. The calculated gaps of ZnO and β-Ga₂O₃ are only 2.50 and 4.19 eV, against a measured 3.35 (as quoted in Allen's thesis, University of Canterbury, 2008) and 4.88 (as quoted by Mock et al., Physical Review B 96, 245205, 2017), so hole barriers are probably too low. So these values are this method's, and aren't known to be a real contact's.", "properties": {}}, "notes": ["every interface is clean and at 0 K; the search lets the outer 3 to 4 Å of each crystal mix, which for a reactive metal can take up most or all of the contact, as that may be only 11 Å thick", "the search is short and can miss the lowest arrangement, and the barriers have no image lowering or band bending", "the k-mesh is shifted to leave out the zone's centre, so states at a band's very edge aren't sampled; a negative barrier means that the Fermi level lies in the band, and its size is rough", "VASP supplied the band edges' small steps from the k-mesh to the true extrema, and the spin–orbit shift", "in choosing the cells, any more or less O than a stoichiometric face has was priced at whichever end of the semiconductor's range of chemical potentials favours it least"], "caution": "Some of these results are doubtful; see the notes after them.", "electron_barrier_eV": 0.0, "hole_barrier_eV": 2.5, "hse06_band_gap_eV": 2.5, "interface_energy_J_per_m2": 0.98, "interface_energy_with_no_reservoir_J_per_m2": 1.05, "values_are": "means over the cells", "cells_without_a_result": 0, "barrier_standard_error_eV": 0.19, "barrier_standard_error_is": "from the 0.27 eV by which such a contact's cells usually scatter", "chemical_potentials_against_the_elements_eV": {"Zn": -1.64, "O": -1.64, "Pd": -0.19, "B": -0.47}, "cells": [{"contact_face": "(001)", "contact_strains_percent": [5.2, 0.8], "area_angstrom2": 67.7, "formula": "B22O64Pd51Zn64", "electron_barrier_eV": 0.0, "hole_barrier_eV": 2.5, "interface_energy_J_per_m2": 0.95, "rough_electron_barriers_at_the_semiconductors_upper_and_lower_faces_from_the_field_in_its_middle_eV": [0.31, -0.3], "k_mesh": [6, 2, 1], "largest_force_eV_per_angstrom": 0.061, "relaxation_settled": true, "thickest_mixed_layer_angstrom": 0.0, "contact_atoms": 73, "contact_atoms_over_3.6_angstrom_from_the_semiconductors": 46, "structure_from_the_learned_potential": {"lattice_angstrom": [[0.0, 5.226, 0.0], [-12.955, 0.0, 0.0], [-5.604, -2.509, 36.27]], "species": ["Pd", "B", "B", "Pd", "Pd", "Pd", "Pd", "Pd", "Pd", "Pd", "B", "Pd", "Pd", "B", "Pd", "B", "B", "Zn", "O", "Zn", "Zn", "Zn", "O", "O", "O", "O", "O", "Zn", "O", "O", "Zn", "Zn", "Zn", "Zn", "O", "Zn", "O", "Zn", "Zn", "O", "O", "O", "O", "O", "O", "Zn", "Zn", "Zn", "Zn", "Zn", "O", "Zn", "O", "Zn", "O", "Zn", "O", "Zn", "O", "Zn", "O", "Zn", "O", "Zn", "O", "Zn", "O", "Zn", "O", "Zn", "O", "Zn", "O", "Zn", "O", "Zn", "O", "Zn", "O", "Zn", "O", "Zn", "O", "Zn", "O", "Zn", "O", "Zn", "O", "Zn", "O", "Zn", "O", "Zn", "O", "Zn", "O", "Zn", "O", "Zn", "O", "Zn", "O", "Zn", "O", "Zn", "O", "Zn", "O", "Zn", "O", "Zn", "O", "Zn", "Zn", "Zn", "Zn", "O", "O", "O", "O", "O", "O", "O", "Zn", "Zn", "O", "Zn", "Zn", "Zn", "Zn", "Zn", "Zn", "O", "O", "O", "O", "O", "O", "Zn", "Zn", "O", "O", "Zn", "Zn", "B", "B", "Pd", "Pd", "Pd", "Pd", "Pd", "Pd", "Pd", "Pd", "Pd", "B", "Pd", "B", "B", "B", "Pd", "Pd", "Pd", "Pd", "Pd", "Pd", "Pd", "Pd", "Pd", "Pd", "B", "B", "B", "B", "Pd", "Pd", "Pd", "Pd", "Pd", "Pd", "Pd", "Pd", "Pd", "Pd", "B", "B", "B", "B", "Pd", "Pd", "Pd", "Pd", "Pd", "Pd", "Pd", "Pd", "Pd", "Pd", "B", "B"], "cartesian_positions_angstrom": [[-7.942, 1.558, -14.192], [-3.89, 2.967, -14.153], [-10.16, 0.575, -14.11], [-1.067, 4.263, -13.584], [-6.002, 4.048, -13.222], [-2.305, 1.563, -13.194], [-8.681, 4.326, -13.187], [-12.634, 1.834, -12.716], [-11.418, 4.394, -12.821], [-5.003, 1.395, -12.72], [-7.03, 0.503, -12.662], [-3.466, 3.968, -12.362], [-9.943, 1.556, -12.234], [-1.336, 2.908, -11.807], [-7.356, 2.197, -11.617], [-11.354, 2.93, -11.4], [-5.22, 2.972, -11.409], [-1.581, 0.239, -10.85], [-1.503, 3.175, -10.471], [-11.352, 0.204, -10.484], [-4.892, 0.214, -10.46], [-8.138, 5.271, -10.37], [-11.362, 3.204, -10.079], [-4.941, 3.269, -10.109], [-8.087, 3.394, -9.928], [-3.149, 0.603, -9.542], [-0.088, 0.546, -9.493], [-3.174, 2.542, -9.373], [-9.784, 0.596, -9.309], [-6.432, 0.588, -9.277], [-0.063, 2.466, -9.218], [-9.63, 2.537, -9.198], [-6.585, 2.52, -9.058], [-3.21, 5.224, -7.606], [-3.206, 3.232, -7.578], [-0.029, 5.197, -7.557], [-0.033, 3.221, -7.477], [-9.739, 5.183, -7.438], [-6.459, 5.192, -7.406], [-9.746, 3.212, -7.377], [-6.452, 3.229, -7.293], [-1.629, 0.618, -6.6], [-11.396, 0.602, -6.574], [-4.783, 0.612, -6.58], [-8.108, 0.611, -6.54], [-1.646, 2.594, -6.513], [-4.775, 2.589, -6.505], [-11.377, 2.578, -6.494], [-8.122, 2.585, -6.451], [-4.852, 0.01, -4.673], [-4.844, 3.253, -4.674], [-1.621, 0.019, -4.686], [-1.622, 3.256, -4.69], [-11.34, 0.007, -4.668], [-11.343, 3.252, -4.668], [-8.098, 0.007, -4.646], [-8.099, 3.261, -4.633], [-6.478, 2.62, -3.74], [-6.478, 0.64, -3.74], [-3.239, 2.62, -3.74], [-3.239, 0.64, -3.74], [0.0, 2.62, -3.74], [0.0, 0.64, -3.74], [-9.716, 2.62, -3.74], [-9.716, 0.64, -3.74], [-3.239, 0.008, -1.87], [-3.239, 3.253, -1.87], [0.0, 0.008, -1.87], [0.0, 3.253, -1.87], [-9.716, 0.008, -1.87], [-9.716, 3.253, -1.87], [-6.478, 0.008, -1.87], [-6.478, 3.253, -1.87], [-4.858, 2.62, -0.935], [-4.858, 0.64, -0.935], [-1.619, 2.62, -0.935], [-1.619, 0.64, -0.935], [-11.336, 2.62, -0.935], [-11.336, 0.64, -0.935], [-8.097, 2.62, -0.935], [-8.097, 0.64, -0.935], [-1.619, 0.008, 0.935], [-1.619, 3.253, 0.935], [-11.336, 0.008, 0.935], [-11.336, 3.253, 0.935], [-8.097, 0.008, 0.935], [-8.097, 3.253, 0.935], [-4.858, 0.008, 0.935], [-4.858, 3.253, 0.935], [-3.239, 2.62, 1.87], [-3.239, 0.64, 1.87], [0.0, 2.62, 1.87], [0.0, 0.64, 1.87], [-9.716, 2.62, 1.87], [-9.716, 0.64, 1.87], [-6.478, 2.62, 1.87], [-6.478, 0.64, 1.87], [0.0, 0.008, 3.74], [0.0, 3.253, 3.74], [-9.716, 0.008, 3.74], [-9.716, 3.253, 3.74], [-6.478, 0.008, 3.74], [-6.478, 3.253, 3.74], [-3.239, 0.008, 3.74], [-3.239, 3.253, 3.74], [-1.619, 2.625, 4.688], [-1.618, 0.635, 4.696], [-11.335, 2.622, 4.659], [-11.34, 0.645, 4.653], [-8.097, 2.635, 4.678], [-8.097, 0.654, 4.655], [-4.858, 2.617, 4.652], [-4.856, 0.642, 4.652], [-4.857, 5.205, 6.486], [-11.354, 5.217, 6.49], [-8.101, 5.245, 6.5], [-1.605, 5.211, 6.548], [-4.845, 3.234, 6.529], [-11.345, 3.245, 6.538], [-8.095, 3.263, 6.57], [-1.615, 3.222, 6.598], [-9.747, 0.668, 7.39], [-6.459, 0.645, 7.408], [-3.26, 0.598, 7.456], [-6.457, 2.62, 7.469], [-3.265, 2.575, 7.485], [-12.927, 0.61, 7.5], [-9.73, 2.642, 7.486], [-12.924, 2.591, 7.5], [-9.659, 5.27, 9.214], [-6.578, 5.245, 9.239], [-3.224, 5.108, 9.255], [0.006, 5.155, 9.328], [-6.371, 3.296, 9.336], [-9.783, 3.33, 9.357], [-3.334, 3.159, 9.398], [-12.868, 3.2, 9.401], [-8.118, 0.915, 9.933], [-1.636, 0.609, 10.058], [-1.634, 2.546, 10.229], [-8.055, 2.896, 10.263], [-4.892, 0.519, 10.315], [-11.248, 0.674, 10.397], [-4.889, 2.817, 10.631], [-11.313, 2.869, 10.615], [-5.153, 0.18, 11.586], [-10.98, 0.344, 11.688], [-1.793, 4.518, 11.882], [-8.533, 1.177, 12.059], [-6.798, 4.203, 12.355], [-0.379, 1.828, 12.395], [-9.627, 3.925, 12.439], [-3.09, 1.948, 12.593], [-12.223, 4.368, 12.92], [-5.806, 1.66, 12.981], [-4.199, 4.538, 13.23], [-1.491, 3.275, 13.473], [-10.818, 1.567, 13.462], [-7.629, 0.566, 13.71], [-10.732, 3.612, 14.263], [-4.134, 1.176, 14.319], [-8.059, 2.532, 14.476], [-1.586, 5.329, 14.458], [-0.05, 2.584, 15.008], [-6.411, 4.984, 15.125], [-9.183, 5.046, 15.082], [-2.768, 2.634, 15.193], [-5.389, 2.417, 15.724], [-11.837, 5.137, 15.618], [-10.326, 2.573, 16.097], [-3.821, 5.244, 16.134], [-7.36, 3.462, 16.279], [-0.872, 0.982, 16.223], [-10.264, 0.55, 16.897], [-3.906, 3.253, 16.99], [-7.662, 1.518, 17.119], [-1.186, 4.253, 17.034], [-12.519, 1.773, 17.657], [-6.048, 4.272, 17.811], [-8.792, 4.265, 17.753], [-2.303, 1.788, 17.745], [-4.939, 1.677, 18.388], [-11.45, 4.34, 18.268], [-9.897, 1.574, 18.752], [-3.416, 4.272, 18.804], [-6.917, 0.651, 18.921], [-0.48, 3.339, 18.838], [-9.939, 3.576, 19.561], [-3.318, 1.052, 19.559], [-7.236, 2.568, 19.801], [-0.833, 5.311, 19.586], [-12.103, 2.493, 20.33], [-5.726, 5.29, 20.588], [-8.412, 5.024, 20.399], [-1.891, 2.507, 20.367], [-4.567, 2.806, 20.964], [-11.08, 5.075, 20.899], [-9.476, 2.531, 21.39], [-3.11, 5.357, 21.452], [-6.527, 3.59, 21.554], [-0.133, 0.994, 21.424]]}, "structure_relaxed_in_r2scan": {"lattice_angstrom": [[0.0, 5.226, 0.0], [-12.955, 0.0, 0.0], [-5.6, -2.523, 36.229]], "species": ["Pd", "B", "B", "Pd", "Pd", "Pd", "Pd", "Pd", "Pd", "Pd", "B", "Pd", "Pd", "B", "Pd", "B", "B", "Zn", "O", "Zn", "Zn", "Zn", "O", "O", "O", "O", "O", "Zn", "O", "O", "Zn", "Zn", "Zn", "Zn", "O", "Zn", "O", "Zn", "Zn", "O", "O", "O", "O", "O", "O", "Zn", "Zn", "Zn", "Zn", "Zn", "O", "Zn", "O", "Zn", "O", "Zn", "O", "Zn", "O", "Zn", "O", "Zn", "O", "Zn", "O", "Zn", "O", "Zn", "O", "Zn", "O", "Zn", "O", "Zn", "O", "Zn", "O", "Zn", "O", "Zn", "O", "Zn", "O", "Zn", "O", "Zn", "O", "Zn", "O", "Zn", "O", "Zn", "O", "Zn", "O", "Zn", "O", "Zn", "O", "Zn", "O", "Zn", "O", "Zn", "O", "Zn", "O", "Zn", "O", "Zn", "O", "Zn", "O", "Zn", "Zn", "Zn", "Zn", "O", "O", "O", "O", "O", "O", "O", "Zn", "Zn", "O", "Zn", "Zn", "Zn", "Zn", "Zn", "Zn", "O", "O", "O", "O", "O", "O", "Zn", "Zn", "O", "O", "Zn", "Zn", "B", "B", "Pd", "Pd", "Pd", "Pd", "Pd", "Pd", "Pd", "Pd", "Pd", "B", "Pd", "B", "B", "B", "Pd", "Pd", "Pd", "Pd", "Pd", "Pd", "Pd", "Pd", "Pd", "Pd", "B", "B", "B", "B", "Pd", "Pd", "Pd", "Pd", "Pd", "Pd", "Pd", "Pd", "Pd", "Pd", "B", "B", "B", "B", "Pd", "Pd", "Pd", "Pd", "Pd", "Pd", "Pd", "Pd", "Pd", "Pd", "B", "B"], "cartesian_positions_angstrom": [[-7.896, 1.579, -14.161], [-3.903, 3.02, -14.157], [-10.207, 0.578, -14.098], [-1.099, 4.273, -13.59], [-5.991, 4.071, -13.203], [-2.332, 1.57, -13.155], [-8.693, 4.361, -13.142], [-12.652, 1.864, -12.723], [-11.438, 4.399, -12.811], [-5.035, 1.402, -12.719], [-7.07, 0.5, -12.586], [-3.454, 4.006, -12.333], [-9.951, 1.587, -12.237], [-1.401, 2.934, -11.806], [-7.39, 2.247, -11.609], [-11.336, 2.942, -11.405], [-5.199, 3.001, -11.409], [-1.556, 0.26, -10.914], [-1.517, 3.168, -10.452], [-11.328, 0.218, -10.506], [-4.877, 0.222, -10.48], [-8.123, 5.29, -10.388], [-11.345, 3.209, -10.076], [-4.937, 3.259, -10.093], [-8.08, 3.428, -9.87], [-3.142, 0.6, -9.538], [-0.077, 0.545, -9.506], [-3.173, 2.542, -9.39], [-9.773, 0.619, -9.31], [-6.409, 0.599, -9.281], [-0.054, 2.47, -9.25], [-9.631, 2.561, -9.19], [-6.568, 2.53, -9.063], [-3.206, 5.219, -7.628], [-3.203, 3.224, -7.577], [-0.027, 5.192, -7.586], [-0.032, 3.212, -7.489], [-9.733, 5.187, -7.461], [-6.455, 5.188, -7.432], [-9.748, 3.219, -7.354], [-6.444, 3.226, -7.279], [-1.624, 0.609, -6.601], [-11.397, 0.597, -6.576], [-4.777, 0.606, -6.577], [-8.102, 0.611, -6.54], [-1.641, 2.586, -6.524], [-4.769, 2.581, -6.509], [-11.382, 2.572, -6.501], [-8.117, 2.586, -6.456], [-4.85, 0.007, -4.684], [-4.843, 3.251, -4.667], [-1.621, 0.016, -4.699], [-1.622, 3.252, -4.69], [-11.341, 0.005, -4.682], [-11.345, 3.25, -4.663], [-8.097, 0.005, -4.659], [-8.099, 3.26, -4.625], [-6.478, 2.62, -3.74], [-6.478, 0.64, -3.74], [-3.239, 2.62, -3.74], [-3.239, 0.64, -3.74], [0.0, 2.62, -3.74], [0.0, 0.64, -3.74], [-9.716, 2.62, -3.74], [-9.716, 0.64, -3.74], [-3.239, 0.008, -1.87], [-3.239, 3.253, -1.87], [0.0, 0.008, -1.87], [0.0, 3.253, -1.87], [-9.716, 0.008, -1.87], [-9.716, 3.253, -1.87], [-6.478, 0.008, -1.87], [-6.478, 3.253, -1.87], [-4.858, 2.62, -0.935], [-4.858, 0.64, -0.935], [-1.619, 2.62, -0.935], [-1.619, 0.64, -0.935], [-11.336, 2.62, -0.935], [-11.336, 0.64, -0.935], [-8.097, 2.62, -0.935], [-8.097, 0.64, -0.935], [-1.619, 0.008, 0.935], [-1.619, 3.253, 0.935], [-11.336, 0.008, 0.935], [-11.336, 3.253, 0.935], [-8.097, 0.008, 0.935], [-8.097, 3.253, 0.935], [-4.858, 0.008, 0.935], [-4.858, 3.253, 0.935], [-3.239, 2.62, 1.87], [-3.239, 0.64, 1.87], [0.0, 2.62, 1.87], [0.0, 0.64, 1.87], [-9.716, 2.62, 1.87], [-9.716, 0.64, 1.87], [-6.478, 2.62, 1.87], [-6.478, 0.64, 1.87], [0.0, 0.008, 3.74], [0.0, 3.253, 3.74], [-9.716, 0.008, 3.74], [-9.716, 3.253, 3.74], [-6.478, 0.008, 3.74], [-6.478, 3.253, 3.74], [-3.239, 0.008, 3.74], [-3.239, 3.253, 3.74], [-1.619, 2.622, 4.703], [-1.618, 0.633, 4.692], [-11.334, 2.619, 4.672], [-11.34, 0.644, 4.642], [-8.098, 2.634, 4.696], [-8.097, 0.652, 4.651], [-4.858, 2.614, 4.665], [-4.856, 0.639, 4.644], [-4.859, 5.2, 6.493], [-11.352, 5.21, 6.49], [-8.099, 5.247, 6.514], [-1.606, 5.208, 6.56], [-4.85, 3.23, 6.529], [-11.341, 3.241, 6.538], [-8.1, 3.264, 6.573], [-1.62, 3.217, 6.599], [-9.751, 0.67, 7.377], [-6.454, 0.651, 7.401], [-3.263, 0.594, 7.451], [-6.463, 2.623, 7.502], [-3.274, 2.571, 7.511], [-12.922, 0.608, 7.487], [-9.73, 2.64, 7.527], [-12.922, 2.589, 7.519], [-9.667, 5.264, 9.214], [-6.585, 5.259, 9.253], [-3.23, 5.111, 9.271], [0.017, 5.159, 9.335], [-6.386, 3.311, 9.344], [-9.794, 3.331, 9.381], [-3.352, 3.157, 9.402], [-12.871, 3.203, 9.396], [-8.133, 0.941, 9.889], [-1.629, 0.621, 10.031], [-1.642, 2.554, 10.258], [-8.055, 2.9, 10.329], [-4.892, 0.504, 10.307], [-11.247, 0.669, 10.385], [-4.912, 2.861, 10.683], [-11.339, 2.868, 10.663], [-5.156, 0.218, 11.595], [-10.967, 0.334, 11.678], [-1.789, 4.536, 11.87], [-8.523, 1.13, 12.07], [-6.78, 4.199, 12.376], [-0.401, 1.853, 12.419], [-9.655, 3.913, 12.444], [-3.108, 1.999, 12.603], [-12.236, 4.377, 12.934], [-5.806, 1.682, 12.975], [-4.188, 4.561, 13.227], [-1.456, 3.332, 13.489], [-10.835, 1.564, 13.422], [-7.624, 0.609, 13.751], [-10.782, 3.59, 14.279], [-4.141, 1.176, 14.324], [-8.041, 2.556, 14.476], [-1.591, 5.343, 14.456], [-0.035, 2.611, 15.022], [-6.394, 4.984, 15.124], [-9.185, 5.065, 15.06], [-2.763, 2.644, 15.192], [-5.39, 2.408, 15.718], [-11.84, 5.158, 15.619], [-10.298, 2.569, 16.089], [-3.795, 5.252, 16.142], [-7.348, 3.464, 16.27], [-0.842, 0.988, 16.208], [-10.25, 0.554, 16.891], [-3.909, 3.254, 16.981], [-7.645, 1.529, 17.125], [-1.187, 4.267, 17.025], [-12.501, 1.785, 17.653], [-6.035, 4.283, 17.802], [-8.788, 4.267, 17.732], [-2.284, 1.785, 17.75], [-4.931, 1.677, 18.36], [-11.446, 4.344, 18.239], [-9.875, 1.58, 18.746], [-3.396, 4.261, 18.796], [-6.912, 0.656, 18.926], [-0.484, 3.331, 18.817], [-9.918, 3.594, 19.536], [-3.317, 1.048, 19.539], [-7.205, 2.569, 19.8], [-0.808, 5.304, 19.576], [-12.084, 2.471, 20.304], [-5.685, 5.235, 20.549], [-8.386, 5.041, 20.384], [-1.877, 2.513, 20.373], [-4.563, 2.738, 20.939], [-11.064, 5.066, 20.856], [-9.472, 2.565, 21.376], [-3.076, 5.353, 21.423], [-6.515, 3.584, 21.567], [-0.129, 1.009, 21.414]]}}, {"contact_face": "(100)", "contact_strains_percent": [-2.2, -4.8], "area_angstrom2": 50.8, "formula": "B18O51Pd43Zn51", "electron_barrier_eV": -0.0, "hole_barrier_eV": 2.5, "interface_energy_J_per_m2": 1.01, "rough_electron_barriers_at_the_semiconductors_upper_and_lower_faces_from_the_field_in_its_middle_eV": [-0.1, 0.1], "k_mesh": [6, 4, 1], "largest_force_eV_per_angstrom": 0.094, "relaxation_settled": true, "thickest_mixed_layer_angstrom": 0.0, "contact_atoms": 61, "contact_atoms_over_3.6_angstrom_from_the_semiconductors": 41, "structure_from_the_learned_potential": {"lattice_angstrom": [[0.0, 5.226, 0.0], [-9.716, 0.0, 0.0], [-2.06, -1.244, 39.338]], "species": ["B", "Pd", "B", "Pd", "B", "Pd", "B", "Pd", "Pd", "Pd", "Pd", "Pd", "Pd", "Pd", "B", "B", "Zn", "Zn", "Zn", "O", "O", "O", "O", "O", "O", "Zn", "Zn", "Zn", "Zn", "Zn", "Zn", "O", "O", "O", "O", "O", "O", "Zn", "Zn", "Zn", "O", "O", "Zn", "Zn", "Zn", "O", "Zn", "O", "Zn", "O", "Zn", "O", "Zn", "O", "Zn", "O", "Zn", "O", "Zn", "O", "Zn", "O", "Zn", "O", "Zn", "O", "Zn", "O", "Zn", "O", "Zn", "O", "Zn", "O", "Zn", "O", "Zn", "O", "Zn", "O", "Zn", "O", "Zn", "O", "Zn", "O", "Zn", "O", "Zn", "O", "Zn", "O", "Zn", "O", "Zn", "Zn", "Zn", "O", "O", "O", "O", "Zn", "O", "Zn", "O", "Zn", "Zn", "Zn", "O", "Zn", "O", "O", "O", "O", "Zn", "Zn", "O", "Zn", "B", "Pd", "B", "Pd", "Pd", "Pd", "Pd", "Pd", "B", "B", "Pd", "Pd", "Pd", "Pd", "Pd", "Pd", "Pd", "B", "B", "B", "B", "Pd", "Pd", "Pd", "Pd", "Pd", "Pd", "Pd", "Pd", "Pd", "Pd", "Pd", "Pd", "B", "B", "B", "B", "Pd", "Pd", "Pd", "Pd", "Pd", "Pd", "Pd", "Pd"], "cartesian_positions_angstrom": [[-0.93, 3.381, -15.792], [-9.545, -0.04, -16.097], [-5.846, 3.346, -15.934], [-3.867, 2.564, -15.949], [-2.863, 0.693, -15.779], [-8.674, 2.543, -15.94], [-7.548, 0.711, -15.808], [-4.852, -0.043, -15.788], [-1.397, 1.616, -14.597], [-2.563, 4.273, -14.284], [-6.409, 1.886, -14.43], [-7.119, 4.462, -14.328], [-9.703, 3.937, -13.668], [-3.842, 1.406, -13.47], [-1.329, 0.073, -12.913], [-6.522, 0.38, -12.598], [-4.786, 3.422, -12.47], [-7.932, 2.759, -12.33], [-1.785, 2.717, -12.204], [-5.268, 0.117, -12.1], [-7.587, 0.83, -11.897], [-1.306, 0.719, -11.783], [-8.1, 3.26, -10.392], [-4.86, 3.22, -10.402], [-1.65, 3.207, -10.302], [-8.086, 5.211, -10.174], [-4.901, 5.19, -10.111], [-1.598, 5.135, -10.001], [-9.695, 2.595, -9.4], [-6.477, 2.611, -9.415], [-3.298, 2.586, -9.384], [-3.264, 0.606, -9.304], [-9.67, 0.625, -9.256], [-6.482, 0.644, -9.238], [-9.715, 3.226, -7.524], [-6.479, 3.233, -7.528], [-3.248, 3.224, -7.517], [-3.251, 5.201, -7.404], [-9.697, 5.203, -7.385], [-6.481, 5.209, -7.39], [-1.622, 0.624, -6.531], [-4.855, 0.63, -6.51], [-1.62, 2.607, -6.562], [-8.093, 2.611, -6.558], [-4.87, 2.609, -6.552], [-8.093, 0.635, -6.496], [-4.858, -0.003, -4.64], [-4.859, 3.244, -4.69], [-1.62, -0.001, -4.65], [-1.619, 3.243, -4.696], [-8.097, -0.006, -4.633], [-8.097, 3.242, -4.691], [-6.478, 2.62, -3.74], [-6.478, 0.64, -3.74], [-3.239, 2.62, -3.74], [-3.239, 0.64, -3.74], [0.0, 2.62, -3.74], [0.0, 0.64, -3.74], [-3.239, 0.008, -1.87], [-3.239, 3.253, -1.87], [0.0, 0.008, -1.87], [0.0, 3.253, -1.87], [-6.478, 0.008, -1.87], [-6.478, 3.253, -1.87], [-4.858, 2.62, -0.935], [-4.858, 0.64, -0.935], [-1.619, 2.62, -0.935], [-1.619, 0.64, -0.935], [-8.097, 2.62, -0.935], [-8.097, 0.64, -0.935], [-1.619, 0.008, 0.935], [-1.619, 3.253, 0.935], [-8.097, 0.008, 0.935], [-8.097, 3.253, 0.935], [-4.858, 0.008, 0.935], [-4.858, 3.253, 0.935], [-3.239, 2.62, 1.87], [-3.239, 0.64, 1.87], [0.0, 2.62, 1.87], [0.0, 0.64, 1.87], [-6.478, 2.62, 1.87], [-6.478, 0.64, 1.87], [0.0, 0.008, 3.74], [0.0, 3.253, 3.74], [-6.478, 0.008, 3.74], [-6.478, 3.253, 3.74], [-3.239, 0.008, 3.74], [-3.239, 3.253, 3.74], [-1.616, 2.625, 4.671], [-1.615, 0.641, 4.686], [-8.098, 2.617, 4.654], [-8.097, 0.636, 4.682], [-4.86, 2.619, 4.648], [-4.861, 0.642, 4.665], [-4.86, 5.207, 6.494], [-8.117, 5.198, 6.514], [-1.582, 5.222, 6.53], [-8.108, 3.224, 6.545], [-4.886, 3.234, 6.539], [-1.598, 3.237, 6.575], [-3.247, 0.636, 7.41], [-3.254, 2.614, 7.434], [-6.483, 0.607, 7.466], [-6.496, 2.586, 7.455], [-9.683, 0.601, 7.533], [-9.698, 2.587, 7.508], [-3.126, 5.222, 9.225], [-6.474, 5.115, 9.22], [-3.334, 3.266, 9.306], [-0.072, 5.187, 9.384], [-6.574, 3.168, 9.345], [-9.664, 3.213, 9.397], [-1.628, 0.74, 10.153], [-4.87, 0.737, 10.192], [-1.634, 2.678, 10.284], [-5.03, 2.79, 10.464], [-8.035, 0.136, 10.497], [-8.15, 2.926, 10.616], [-4.781, 0.448, 11.523], [-3.316, 4.021, 11.772], [-7.632, 0.166, 11.78], [-1.913, 1.066, 12.512], [-5.875, 4.341, 12.59], [-0.774, 3.616, 12.654], [-7.245, 1.912, 12.716], [-4.542, 1.741, 13.151], [-0.267, 0.317, 13.358], [-2.661, 2.876, 13.343], [-8.217, 4.599, 13.72], [-9.325, 1.952, 14.448], [-3.503, 4.52, 14.424], [-5.974, 0.027, 15.284], [-6.702, 2.627, 15.298], [-0.905, 4.904, 15.328], [-2.243, 2.242, 15.272], [-2.589, 4.061, 16.363], [-7.206, 4.096, 16.623], [-5.527, 1.453, 16.686], [-0.515, 1.502, 16.428], [-3.601, 0.608, 16.993], [-8.293, 0.665, 16.756], [-4.468, 3.242, 16.852], [-9.13, 3.275, 16.975], [-1.866, 2.605, 17.973], [-6.722, 2.504, 18.201], [-6.075, 5.121, 18.176], [-1.152, 5.22, 18.027], [-4.401, 1.787, 19.528], [-9.263, 1.788, 19.453], [-3.474, 4.394, 19.502], [-8.342, 4.395, 19.541], [-2.428, 1.035, 19.446], [-7.323, 1.014, 19.722], [-5.427, 3.619, 19.656], [-0.598, 3.648, 19.446], [-6.753, 2.561, 20.994], [-1.89, 2.54, 20.802], [-5.944, -0.066, 20.956], [-1.118, -0.07, 20.819], [-4.31, 3.253, 22.17], [-9.195, 3.192, 22.079], [-3.517, 0.666, 22.039], [-8.415, 0.571, 22.042]]}, "structure_relaxed_in_r2scan": {"lattice_angstrom": [[0.0, 5.226, 0.0], [-9.716, 0.0, 0.0], [-2.094, -1.18, 39.312]], "species": ["B", "Pd", "B", "Pd", "B", "Pd", "B", "Pd", "Pd", "Pd", "Pd", "Pd", "Pd", "Pd", "B", "B", "Zn", "Zn", "Zn", "O", "O", "O", "O", "O", "O", "Zn", "Zn", "Zn", "Zn", "Zn", "Zn", "O", "O", "O", "O", "O", "O", "Zn", "Zn", "Zn", "O", "O", "Zn", "Zn", "Zn", "O", "Zn", "O", "Zn", "O", "Zn", "O", "Zn", "O", "Zn", "O", "Zn", "O", "Zn", "O", "Zn", "O", "Zn", "O", "Zn", "O", "Zn", "O", "Zn", "O", "Zn", "O", "Zn", "O", "Zn", "O", "Zn", "O", "Zn", "O", "Zn", "O", "Zn", "O", "Zn", "O", "Zn", "O", "Zn", "O", "Zn", "O", "Zn", "O", "Zn", "Zn", "Zn", "O", "O", "O", "O", "Zn", "O", "Zn", "O", "Zn", "Zn", "Zn", "O", "Zn", "O", "O", "O", "O", "Zn", "Zn", "O", "Zn", "B", "Pd", "B", "Pd", "Pd", "Pd", "Pd", "Pd", "B", "B", "Pd", "Pd", "Pd", "Pd", "Pd", "Pd", "Pd", "B", "B", "B", "B", "Pd", "Pd", "Pd", "Pd", "Pd", "Pd", "Pd", "Pd", "Pd", "Pd", "Pd", "Pd", "B", "B", "B", "B", "Pd", "Pd", "Pd", "Pd", "Pd", "Pd", "Pd", "Pd"], "cartesian_positions_angstrom": [[-0.896, 3.361, -15.793], [-9.499, -0.057, -16.105], [-5.812, 3.354, -15.928], [-3.848, 2.571, -15.912], [-2.825, 0.693, -15.89], [-8.651, 2.534, -15.906], [-7.53, 0.69, -15.803], [-4.82, -0.039, -15.782], [-1.382, 1.582, -14.608], [-2.609, 4.281, -14.244], [-6.371, 1.836, -14.397], [-7.096, 4.415, -14.329], [-9.738, 3.962, -13.69], [-3.802, 1.44, -13.412], [-1.408, 0.188, -12.936], [-6.505, 0.453, -12.624], [-4.858, 3.448, -12.524], [-7.959, 2.761, -12.356], [-1.81, 2.775, -12.21], [-5.268, 0.143, -12.082], [-7.584, 0.847, -11.894], [-1.307, 0.758, -11.764], [-8.104, 3.261, -10.391], [-4.874, 3.228, -10.398], [-1.653, 3.22, -10.29], [-8.082, 5.213, -10.203], [-4.908, 5.197, -10.127], [-1.599, 5.148, -10.019], [-9.696, 2.598, -9.417], [-6.484, 2.611, -9.431], [-3.31, 2.593, -9.403], [-3.27, 0.614, -9.301], [-9.664, 0.629, -9.254], [-6.486, 0.65, -9.226], [-9.716, 3.229, -7.518], [-6.482, 3.234, -7.519], [-3.252, 3.226, -7.512], [-3.253, 5.204, -7.422], [-9.694, 5.205, -7.403], [-6.483, 5.208, -7.399], [-1.623, 0.624, -6.532], [-4.855, 0.631, -6.504], [-1.622, 2.607, -6.573], [-8.095, 2.61, -6.565], [-4.872, 2.608, -6.561], [-8.095, 0.635, -6.489], [-4.858, -0.005, -4.649], [-4.859, 3.243, -4.683], [-1.62, -0.001, -4.662], [-1.62, 3.242, -4.692], [-8.096, -0.008, -4.64], [-8.097, 3.241, -4.684], [-6.478, 2.62, -3.74], [-6.478, 0.64, -3.74], [-3.239, 2.62, -3.74], [-3.239, 0.64, -3.74], [0.0, 2.62, -3.74], [0.0, 0.64, -3.74], [-3.239, 0.008, -1.87], [-3.239, 3.253, -1.87], [0.0, 0.008, -1.87], [0.0, 3.253, -1.87], [-6.478, 0.008, -1.87], [-6.478, 3.253, -1.87], [-4.858, 2.62, -0.935], [-4.858, 0.64, -0.935], [-1.619, 2.62, -0.935], [-1.619, 0.64, -0.935], [-8.097, 2.62, -0.935], [-8.097, 0.64, -0.935], [-1.619, 0.008, 0.935], [-1.619, 3.253, 0.935], [-8.097, 0.008, 0.935], [-8.097, 3.253, 0.935], [-4.858, 0.008, 0.935], [-4.858, 3.253, 0.935], [-3.239, 2.62, 1.87], [-3.239, 0.64, 1.87], [0.0, 2.62, 1.87], [0.0, 0.64, 1.87], [-6.478, 2.62, 1.87], [-6.478, 0.64, 1.87], [0.0, 0.008, 3.74], [0.0, 3.253, 3.74], [-6.478, 0.008, 3.74], [-6.478, 3.253, 3.74], [-3.239, 0.008, 3.74], [-3.239, 3.253, 3.74], [-1.616, 2.623, 4.686], [-1.613, 0.639, 4.676], [-8.099, 2.615, 4.67], [-8.095, 0.632, 4.676], [-4.861, 2.616, 4.66], [-4.863, 0.639, 4.655], [-4.868, 5.2, 6.498], [-8.107, 5.193, 6.524], [-1.576, 5.222, 6.539], [-8.104, 3.22, 6.546], [-4.894, 3.228, 6.533], [-1.593, 3.236, 6.569], [-3.251, 0.636, 7.378], [-3.254, 2.608, 7.448], [-6.482, 0.602, 7.482], [-6.495, 2.584, 7.488], [-9.672, 0.605, 7.519], [-9.698, 2.587, 7.535], [-3.137, 5.22, 9.208], [-6.459, 5.125, 9.258], [-3.341, 3.274, 9.287], [-0.069, 5.191, 9.394], [-6.57, 3.179, 9.365], [-9.665, 3.225, 9.408], [-1.633, 0.773, 10.069], [-4.854, 0.76, 10.177], [-1.648, 2.69, 10.323], [-5.013, 2.806, 10.496], [-8.04, 0.177, 10.504], [-8.163, 2.935, 10.641], [-4.7, 0.445, 11.504], [-3.313, 4.069, 11.796], [-7.65, 0.174, 11.794], [-1.918, 1.088, 12.516], [-5.884, 4.378, 12.572], [-0.805, 3.62, 12.704], [-7.228, 1.939, 12.721], [-4.548, 1.74, 13.144], [-0.28, 0.333, 13.361], [-2.719, 2.868, 13.364], [-8.223, 4.607, 13.7], [-9.299, 1.951, 14.449], [-3.5, 4.514, 14.454], [-5.981, -0.013, 15.294], [-6.717, 2.58, 15.308], [-0.901, 4.901, 15.316], [-2.225, 2.227, 15.275], [-2.562, 4.048, 16.404], [-7.224, 4.076, 16.618], [-5.523, 1.434, 16.684], [-0.484, 1.484, 16.419], [-3.601, 0.604, 16.998], [-8.288, 0.656, 16.803], [-4.471, 3.239, 16.784], [-9.147, 3.269, 16.953], [-1.87, 2.596, 17.994], [-6.712, 2.516, 18.186], [-6.048, 5.117, 18.177], [-1.152, 5.213, 18.024], [-4.407, 1.784, 19.515], [-9.262, 1.8, 19.435], [-3.474, 4.388, 19.481], [-8.34, 4.409, 19.533], [-2.443, 1.037, 19.46], [-7.317, 1.022, 19.69], [-5.412, 3.622, 19.686], [-0.597, 3.664, 19.456], [-6.749, 2.563, 20.977], [-1.88, 2.559, 20.802], [-5.976, -0.06, 20.966], [-1.127, -0.042, 20.811], [-4.287, 3.249, 22.135], [-9.183, 3.234, 22.052], [-3.544, 0.671, 22.026], [-8.444, 0.62, 22.063]]}}], "notes_on_the_results": {"notes": ["at electron barriers under 0.37 eV the Fermi level is inside r²SCAN's own conduction band, whose electrons may hold the barrier up", "the search could add or remove atoms at the chemical potentials given, as if from a reservoir, and the interface energy includes what that gained; had the two crystals been their only source, with pure elements left over, the same cells would give 1.05 J/m², or less if those elements reacted in turn"]}, "run_times": ["structure search with the learned potential PET-MAD, 2 runs (163 to 201 atoms): 560 to 1,108 s each on 16 vCPUs (AMD EPYC, Intel Xeon).", "r²SCAN relaxation in our DFT code, 2 runs (163 to 201 atoms): 200 to 395 s each on 16 vCPUs (AMD EPYC).", "r²SCAN single point in our DFT code (201 atoms): 1,691 s on 16 vCPUs (AMD EPYC).", "r²SCAN single point in our DFT code (163 atoms): 305 s on 16 vCPUs (AMD EPYC)."]}